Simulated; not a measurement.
{"formula": "C28H36S2", "space_group": "P-1", "property": "orbital make-up of the electronic states", "method": {"name": "r²SCAN+rVV10, with Löwdin's projections of the states", "program": "our DFT code", "known_error": "In our tests on 61 crystals, our DFT code and VASP agreed within 0.05 eV on a centre and 1 point on a share nine times in ten, but another choice of orbitals often changes a share by 10 to 60% of itself, and typically moves a centre by 0.1 eV, or by 0.3 for an early metal's d and 0.7 for a metal's p."}, "notes": ["Our DFT code projects the states on free atoms' orbitals, made orthogonal by Löwdin's method, and our own script averages over energy, so counts and shares are approximate.", "A shell's centre is the mean energy of the middle 80% of its filled states, over all its element's atoms, and its marks are the means around their 10% and 90% points. Its count includes its share of the bonds, so a formally empty shell has one too.", "Energies are from the valence-band top, and states are counted down to −12 eV, or −17 for C 2p and S 3p. A shell may have gaps between its marks, so its centre is a mean and needn't be a level. Weight in a distant band can pull a mark far out, and the centre too.", "The shares of the highest filled and the lowest empty state are means over any states that are degenerate with them. Those within 0.3 eV can differ, since a flatter band nearby can outweigh that state.", "The rest of the states lies in shells that aren't named, such as most elements' outer s, or in no orbital, as between the atoms.", "The remaining notes are on the crystal's structure and ground state.", "In a crystal of molecules, the gap in r²SCAN+rVV10 was typically 35 to 45% narrower than by G₀W₀ in our tests."], "structure": {"cell": {"a": 5.965, "b": 9.116, "c": 11.465, "alpha": 67.35, "beta": 77.19, "gamma": 80.99}, "sites": [["C", "2i", 0.0423, 0.2544, 0.4654], ["C", "2i", 0.0616, 0.7281, 0.1922], ["C", "2i", 0.0874, 0.2045, 0.8925], ["C", "2i", 0.112, 0.1988, 0.3521], ["C", "2i", 0.1754, 0.6324, 0.5435], ["C", "2i", 0.2405, 0.6296, 0.0297], ["C", "2i", 0.2508, 0.6323, 0.15], ["C", "2i", 0.303, 0.0987, 0.8839], ["C", "2i", 0.3317, 0.0876, 0.3579], ["C", "2i", 0.3761, 0.071, 0.7576], ["C", "2i", 0.3978, 0.54, 0.8459], ["C", "2i", 0.4037, 0.0394, 0.2409], ["C", "2i", 0.408, 0.5435, 0.9672], ["C", "2i", 0.4374, 0.5454, 0.2115], ["H", "2i", 0.03, 0.861, 0.653], ["H", "2i", 0.0178, 0.1501, 0.5549], ["H", "2i", 0.0368, 0.7451, 0.2827], ["H", "2i", 0.1362, 0.3033, 0.2627], ["H", "2i", 0.1851, 0.3133, 0.4703], ["H", "2i", 0.1527, 0.5275, 0.6321], ["H", "2i", 0.2201, 0.5904, 0.4633], ["H", "2i", 0.238, 0.0179, 0.7419], ["H", "2i", 0.2537, 0.6051, 0.7991], ["H", "2i", 0.281, 0.9832, 0.963], ["H", "2i", 0.2631, 0.9824, 0.2314], ["H", "2i", 0.3227, 0.6907, 0.5434], ["H", "2i", 0.3086, 0.9812, 0.4458], ["H", "2i", 0.4014, 0.1851, 0.6772], ["H", "2i", 0.4432, 0.1491, 0.9003], ["H", "2i", 0.4279, 0.1477, 0.1546], ["H", "2i", 0.4509, 0.5481, 0.3034], ["H", "2i", 0.4716, 0.1473, 0.365], ["S", "2i", 0.0007, 0.7435, 0.9725]], "relaxed_in": "r²SCAN+rVV10", "starting_structure": "a measured one from the Crystallography Open Database"}, "values": {"filled_shells": {"C 2p": {"electrons_per_atom": 3.2, "centre_eV": -5.4, "lower_mark_eV": null, "upper_mark_eV": -2.1}, "H 1s": {"electrons_per_atom": 0.7, "centre_eV": -5.31, "lower_mark_eV": -10.0, "upper_mark_eV": -2.8}, "S 3p": {"electrons_per_atom": 3.9, "centre_eV": -3.72, "lower_mark_eV": -8.3, "upper_mark_eV": -0.8}}, "shares_within_0.3_eV_of_the_valence_band_top_percent": {"C 2p": 90, "S 3p": 5, "H 1s": 3, "the rest": 1}, "shares_within_0.3_eV_of_the_conduction_band_bottom_percent": {"C 2p": 80, "S 3p": 11, "H 1s": 3, "the rest": 6}, "shares_of_the_highest_filled_state_percent": {"C 2p": 93, "S 3p": 3, "H 1s": 3, "the rest": 1}, "shares_of_the_lowest_empty_state_percent": {"C 2p": 74, "S 3p": 14, "H 1s": 7, "the rest": 5}}, "ground_state": {"method": "r²SCAN+rVV10", "program": "our DFT code", "energy_above_hull_meV_per_atom": 75, "magnetic_order": "none"}, "notes_on_the_results": {"notes": ["Part of C 2p lies far down, among the s bands, which pull its lower mark down to −11.2 eV, so that isn't given as a value."]}, "run_times": {"this_property": ["Our DFT code, r²SCAN+rVV10 single point with density of states (66 atoms, 45 k-points, 420-point k-mesh for the density of states): 4.2 min on 16 vCPUs (Intel Xeon)."]}}